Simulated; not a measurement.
{"series": "Ions by the loss of Cl from MF3Cl2, in the gas", "what_changes": "the central atom, M", "about": "These values are gathered from the members' own records, and the series may have further members that aren't given here. A pair of members is compared in the methods that have both. The methods disagree on it if two put it in opposite orders, each by more than any stated margin, and it's otherwise too close to tell if one is within that margin. Signs are counted likewise. A percentage is null where the mean size is within the margin. Agreement between methods doesn't show that they're right.", "quantities": [{"quantity": "the threshold at 0 K of dissociative attachment, with the electron on what is lost, in eV", "methods_and_checks": ["A threshold is the least energy that an electron has to bring for the parts at rest, with no barrier or resonance calculated, and a negative one means that the step gives out energy. Single points in PySCF, in a triple-zeta basis with diffuse functions (quadruple zeta for CCSD(T)), on ωB97X-D3(BJ) structures, with a shared spin–orbit shift and, unless the value is vertical, zero-point energy. A member may never have been made. Each ion has the lowest form that any start reached. Other isomers weren't searched for, and may lie lower. Thresholds of attachment aren't checked against measurements."], "members": [{"member": "e⁻ + NbF3Cl2 → NbF3Cl + Cl⁻", "ωB97M-V": -0.24, "PBE0-D3(BJ)": -0.1, "r²SCAN-D4": 0.14, "B2GP-PLYP-D3(BJ)": -0.01, "CCSD(T)": -0.07}, {"member": "e⁻ + TaF3Cl2 → TaF3Cl + Cl⁻", "ωB97M-V": 0.53, "PBE0-D3(BJ)": 0.63, "r²SCAN-D4": 0.72, "B2GP-PLYP-D3(BJ)": 0.71, "CCSD(T)": 0.63}, {"member": "e⁻ + MoF3Cl2 → MoF3Cl + Cl⁻", "ωB97M-V": -1.26, "PBE0-D3(BJ)": -1.08, "r²SCAN-D4": -0.79, "B2GP-PLYP-D3(BJ)": -1.0, "CCSD(T)": -1.08}, {"member": "e⁻ + WF3Cl2 → WF3Cl + Cl⁻", "note": "The triplet of WF3Cl lies too close to its singlet to be sure of its spin.", "ωB97M-V": -0.28, "PBE0-D3(BJ)": 0.02, "r²SCAN-D4": 0.04, "B2GP-PLYP-D3(BJ)": -0.09, "CCSD(T)": -0.25}], "agreement": {"margin": 0.05, "all methods": {"on_each_member's_sign": {"agree": 2, "disagree": 1, "too_close_to_tell": 1}, "on_each_pair's_order": {"agree": 5, "disagree": 1}}, "PBE0-D3(BJ) against ωB97M-V": {"on_each_member's_sign": {"agree": 3, "disagree": 0, "too_close_to_tell": 1}, "on_each_pair's_order": {"agree": 5, "disagree": 0, "too_close_to_tell": 1}, "mean_difference": 0.18, "mean_absolute_difference_as_percent_of_the_mean_size": 31.2, "mean_absolute_difference_in_changes_between_members_as_percent_of_their_mean_size": 11.8}, "r²SCAN-D4 against ωB97M-V": {"on_each_member's_sign": {"agree": 2, "disagree": 1, "too_close_to_tell": 1}, "on_each_pair's_order": {"agree": 5, "disagree": 0, "too_close_to_tell": 1}, "mean_difference": 0.34, "mean_absolute_difference_as_percent_of_the_mean_size": 58.9, "mean_absolute_difference_in_changes_between_members_as_percent_of_their_mean_size": 16.6}, "B2GP-PLYP-D3(BJ) against ωB97M-V": {"on_each_member's_sign": {"agree": 3, "disagree": 0, "too_close_to_tell": 1}, "on_each_pair's_order": {"agree": 5, "disagree": 0, "too_close_to_tell": 1}, "mean_difference": 0.215, "mean_absolute_difference_as_percent_of_the_mean_size": 37.2, "mean_absolute_difference_in_changes_between_members_as_percent_of_their_mean_size": 5.2}, "CCSD(T) against ωB97M-V": {"on_each_member's_sign": {"agree": 4, "disagree": 0}, "on_each_pair's_order": {"agree": 5, "disagree": 0, "too_close_to_tell": 1}, "mean_difference": 0.12, "mean_absolute_difference_as_percent_of_the_mean_size": 20.8, "mean_absolute_difference_in_changes_between_members_as_percent_of_their_mean_size": 9.6}}}, {"quantity": "the threshold at 0 K of dissociative ionisation, in eV", "methods_and_checks": ["A threshold is the least energy that an electron has to bring for the parts at rest, with no barrier or resonance calculated, and a negative one means that the step gives out energy. Single points in PySCF, in a triple-zeta basis with diffuse functions (quadruple zeta for CCSD(T)), on ωB97X-D3(BJ) structures, with a shared spin–orbit shift and, unless the value is vertical, zero-point energy. A member may never have been made. Each ion has the lowest form that any start reached. Other isomers weren't searched for, and may lie lower. The check that follows covers only the members that are marked as within it. On 16 measured thresholds of dissociative ionisation (of halomethanes, three hydrides and three carbonyls), ωB97M-V is off by a mean of 0.25 eV (2.1%), which passes the limit of 3% that was set beforehand, as do its trends."], "members": [{"member": "e⁻ + TaF3Cl2 → TaF3Cl⁺ + Cl + 2 e⁻", "ωB97M-V": 11.66, "PBE0-D3(BJ)": 11.62, "r²SCAN-D4": 11.69, "B2GP-PLYP-D3(BJ)": 11.66, "CCSD(T)": 11.64}, {"member": "e⁻ + MoF3Cl2 → MoF3Cl⁺ + Cl + 2 e⁻", "ωB97M-V": 11.73, "PBE0-D3(BJ)": 11.74, "r²SCAN-D4": 11.81, "B2GP-PLYP-D3(BJ)": 11.73, "CCSD(T)": 11.76}, {"member": "e⁻ + WF3Cl2 → WF3Cl⁺ + Cl + 2 e⁻", "ωB97M-V": 11.94, "PBE0-D3(BJ)": 11.9, "r²SCAN-D4": 11.92, "B2GP-PLYP-D3(BJ)": 11.92, "CCSD(T)": 11.92}], "agreement": {"margin": 0.05, "all methods": {"on_each_member's_sign": {"agree": 3, "disagree": 0}, "on_each_pair's_order": {"agree": 3, "disagree": 0}}, "PBE0-D3(BJ) against ωB97M-V": {"on_each_member's_sign": {"agree": 3, "disagree": 0}, "on_each_pair's_order": {"agree": 3, "disagree": 0}, "mean_difference": -0.0233, "mean_absolute_difference_as_percent_of_the_mean_size": 0.3, "mean_absolute_difference_in_changes_between_members_as_percent_of_their_mean_size": 17.9}, "r²SCAN-D4 against ωB97M-V": {"on_each_member's_sign": {"agree": 3, "disagree": 0}, "on_each_pair's_order": {"agree": 3, "disagree": 0}, "mean_difference": 0.03, "mean_absolute_difference_as_percent_of_the_mean_size": 0.4, "mean_absolute_difference_in_changes_between_members_as_percent_of_their_mean_size": 35.7}, "B2GP-PLYP-D3(BJ) against ωB97M-V": {"on_each_member's_sign": {"agree": 3, "disagree": 0}, "on_each_pair's_order": {"agree": 3, "disagree": 0}, "mean_difference": -0.00667, "mean_absolute_difference_as_percent_of_the_mean_size": 0.1, "mean_absolute_difference_in_changes_between_members_as_percent_of_their_mean_size": 7.1}, "CCSD(T) against ωB97M-V": {"on_each_member's_sign": {"agree": 3, "disagree": 0}, "on_each_pair's_order": {"agree": 3, "disagree": 0}, "mean_difference": -0.00333, "mean_absolute_difference_as_percent_of_the_mean_size": 0.2, "mean_absolute_difference_in_changes_between_members_as_percent_of_their_mean_size": 17.9}}}, {"quantity": "the threshold at 0 K of dissociative attachment, with the electron on what remains, in eV", "methods_and_checks": ["A threshold is the least energy that an electron has to bring for the parts at rest, with no barrier or resonance calculated, and a negative one means that the step gives out energy. Single points in PySCF, in a triple-zeta basis with diffuse functions (quadruple zeta for CCSD(T)), on ωB97X-D3(BJ) structures, with a shared spin–orbit shift and, unless the value is vertical, zero-point energy. A member may never have been made. Each ion has the lowest form that any start reached. Other isomers weren't searched for, and may lie lower. Thresholds of attachment aren't checked against measurements."], "members": [{"member": "e⁻ + TaF3Cl2 → TaF3Cl⁻ + Cl", "ωB97M-V": 2.11, "PBE0-D3(BJ)": 2.39, "r²SCAN-D4": 2.6, "B2GP-PLYP-D3(BJ)": 2.26, "CCSD(T)": 2.06}, {"member": "e⁻ + MoF3Cl2 → MoF3Cl⁻ + Cl", "note": "CCSD(T) is unsure, since its triples move it by 0.74 eV for this value.", "ωB97M-V": -0.19, "PBE0-D3(BJ)": 0.08, "r²SCAN-D4": 0.53, "B2GP-PLYP-D3(BJ)": 0.08, "CCSD(T)": -0.13}, {"member": "e⁻ + WF3Cl2 → WF3Cl⁻ + Cl", "ωB97M-V": 0.93, "PBE0-D3(BJ)": 1.26, "r²SCAN-D4": 1.48, "B2GP-PLYP-D3(BJ)": 1.1, "CCSD(T)": 0.88}], "agreement": {"margin": 0.05, "all methods": {"on_each_member's_sign": {"agree": 2, "disagree": 1}, "on_each_pair's_order": {"agree": 3, "disagree": 0}}, "PBE0-D3(BJ) against ωB97M-V": {"on_each_member's_sign": {"agree": 2, "disagree": 1}, "on_each_pair's_order": {"agree": 3, "disagree": 0}, "mean_difference": 0.293, "mean_absolute_difference_as_percent_of_the_mean_size": 27.2, "mean_absolute_difference_in_changes_between_members_as_percent_of_their_mean_size": 2.6}, "r²SCAN-D4 against ωB97M-V": {"on_each_member's_sign": {"agree": 2, "disagree": 1}, "on_each_pair's_order": {"agree": 3, "disagree": 0}, "mean_difference": 0.587, "mean_absolute_difference_as_percent_of_the_mean_size": 54.5, "mean_absolute_difference_in_changes_between_members_as_percent_of_their_mean_size": 10.0}, "B2GP-PLYP-D3(BJ) against ωB97M-V": {"on_each_member's_sign": {"agree": 2, "disagree": 1}, "on_each_pair's_order": {"agree": 3, "disagree": 0}, "mean_difference": 0.197, "mean_absolute_difference_as_percent_of_the_mean_size": 18.3, "mean_absolute_difference_in_changes_between_members_as_percent_of_their_mean_size": 5.2}, "CCSD(T) against ωB97M-V": {"on_each_member's_sign": {"agree": 3, "disagree": 0}, "on_each_pair's_order": {"agree": 3, "disagree": 0}, "mean_difference": -0.0133, "mean_absolute_difference_as_percent_of_the_mean_size": 5.0, "mean_absolute_difference_in_changes_between_members_as_percent_of_their_mean_size": 4.8}}}]}